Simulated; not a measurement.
{"material": "amorphous In₁₁Te₈₉", "family": "selector and phase-change alloys", "design": {"base": "Te", "second": "In", "second_percent": 11, "third": null, "third_percent": 0, "fourth": null, "fourth_percent": 0}, "nominal_atomic_percent": {"In": 11.0, "Te": 89.0}, "method": "One cell of this glass. A learned potential (a NEP) made a melt of about 100 atoms at 1400 K. The DFT code then cooled it on r²SCAN+rVV10's own forces, from 1200 to 300 K at 14 K/ps under 0.3 GPa, at Γ, with large-core PAW datasets, a cutoff of 300 eV, a smearing of 0.15 eV, steps of 12 fs and a loose convergence of the electrons. It then relaxed the atoms and the volume at 0 K, with its usual datasets. One cell's values scatter about the glass's. The load was chosen to bring six trial glasses near their measured densities when a learned potential cooled them. So fast a quench leaves more disorder than a real glass has, and the composition may really crystallise or unmix. The DFT code calculated the cells in r²SCAN+rVV10 at Γ, without spin. A cell counts as relaxed if no force is over 0.15 eV/Å. A learned potential proposes how the ions follow a strain or a field, and directions in which it slides are pinned. That can leave one cell's modulus a fifth too high. The moduli are Voigt's averages, an upper bound. Neighbours are counted within 0.4 Å of the sum of their covalent radii but not across four-membered rings, and their means are over the atoms. The mean bond length averages each kind of bond's median. The formation energy is from the elements' crystals, in the same build and at the same cutoff but on their own k-meshes, with no correction. The electrons' responses are plain r²SCAN's. ε∞ and the Born charges are by perturbation theory, on a shifted 2×2×2 mesh. The spectrum is the DFT code's, of independent electrons on a 2×2×2 mesh, with the empty bands raised by HSE06's shift. Tauc's line is fitted where α is 100,000 to 400,000 per cm. The index is at 1550 nm, from that spectrum alone. The index leaves out the defects' absorption, below the Tauc gap or under 0.25 eV in r²SCAN. From that cut up to the foot of the range of Tauc's fit, or to 0.2 eV above the cut if that is higher, ε₂ is capped by a curve of Tauc's form, (1 − cut/E)², which is scaled to meet the spectrum there, so that ε₂ falls to zero with no step. That shape is a choice. The cut, and the share of ε₂ that the cap keeps, are the whole glass's. A nearly gapless cell's index can be a fifth from the others'. In plain r²SCAN this cell's gap is 0.62 eV at Γ, but 0.49 eV on the spectrum's mesh, so a gap at Γ overstates its band gap.", "check_against_measurements": "None of these values has been checked against measurements.", "atoms_in_the_cell": {"In": 10, "Te": 87}, "density_g_per_cm3": 5.775, "youngs_modulus_gpa": null, "mean_coordination": 2.577, "mean_bond_length_angstrom": 2.849, "formation_energy_ev_per_atom": 0.002, "static_dielectric_constant": 38.44, "refractive_index": 4.679, "tauc_gap_ev": 0.675, "bulk_modulus_gpa": null, "shear_modulus_gpa": null, "electronic_dielectric_constant": 18.3, "hse06_gap_between_levels_at_gamma_ev": 0.9, "failures": [], "structure_relaxed_by_dft": {"cubic_cell_side_angstrom": 15.215, "positions_angstrom": {"In": [[12.079, 14.517, 3.955], [7.176, 4.949, 4.336], [2.046, 5.701, 9.233], [5.056, 1.544, 5.137], [12.601, 10.753, 6.621], [14.294, 5.246, 0.457], [0.85, 11.481, 5.061], [14.543, 3.032, 4.077], [0.589, 14.89, 3.396], [11.053, 14.005, 11.365]], "Te": [[9.604, 13.436, 7.466], [2.419, 2.574, 12.691], [0.955, 5.34, 11.957], [11.957, 1.991, 1.279], [3.037, 3.01, 8.513], [6.961, 4.321, 8.568], [5.408, 9.018, 4.039], [9.473, 11.71, 12.099], [7.205, 1.951, 7.093], [8.011, 7.509, 13.068], [1.825, 8.927, 5.75], [7.344, 3.567, 14.822], [7.796, 14.764, 2.307], [12.437, 6.68, 14.103], [8.119, 7.814, 9.031], [13.24, 8.688, 0.796], [12.637, 4.594, 2.687], [3.425, 5.781, 3.204], [7.277, 10.807, 3.163], [0.257, 7.9, 8.578], [13.298, 8.495, 5.064], [5.343, 3.26, 2.987], [8.808, 0.718, 11.493], [10.342, 12.542, 1.016], [6.398, 5.23, 12.645], [1.696, 14.038, 0.065], [5.8, 0.025, 13.193], [10.619, 9.229, 1.588], [4.213, 0.041, 0.21], [3.116, 8.811, 11.517], [14.143, 7.105, 10.939], [5.807, 5.926, 6.627], [7.326, 12.428, 14.337], [13.896, 10.987, 3.197], [2.776, 0.721, 6.565], [4.499, 6.95, 10.031], [13.355, 3.527, 12.299], [7.136, 11.325, 6.985], [1.238, 2.132, 2.197], [12.273, 3.395, 7.394], [7.598, 13.976, 9.881], [4.9, 2.264, 11.536], [10.749, 12.272, 5.022], [10.944, 10.518, 8.925], [8.964, 8.343, 6.309], [4.085, 6.224, 14.216], [6.176, 8.89, 14.586], [6.999, 10.374, 9.53], [9.189, 5.116, 0.811], [10.049, 1.229, 3.331], [7.752, 6.892, 2.404], [5.397, 10.944, 12.897], [10.633, 3.27, 13.21], [14.328, 1.494, 10.553], [10.441, 6.016, 7.04], [3.287, 10.212, 1.845], [11.769, 14.808, 8.708], [10.597, 2.274, 9.353], [10.806, 7.969, 9.986], [13.827, 13.58, 1.867], [4.446, 10.118, 6.465], [0.215, 13.049, 12.075], [0.012, 5.083, 5.81], [6.845, 14.539, 4.909], [3.808, 12.746, 10.003], [14.048, 0.617, 5.504], [14.726, 2.566, 14.802], [13.533, 9.596, 12.361], [12.951, 14.488, 13.372], [1.74, 14.649, 10.434], [13.484, 11.567, 10.449], [9.708, 4.695, 11.039], [2.199, 10.471, 9.471], [14.943, 3.296, 8.394], [10.802, 7.724, 3.952], [9.627, 3.946, 5.286], [1.818, 11.327, 14.888], [2.89, 4.996, 6.063], [1.599, 8.042, 2.777], [5.515, 15.087, 8.3], [10.532, 15.043, 14.882], [5.721, 12.623, 1.571], [2.769, 13.482, 4.408], [11.283, 10.984, 14.083], [3.482, 3.704, 15.005], [14.71, 12.453, 7.286], [1.115, 7.182, 0.042]]}}, "notes_on_the_results": {"why_null": "Values of youngs_modulus_gpa, bulk_modulus_gpa and shear_modulus_gpa that aren't known to be sound are left out."}, "run_times": ["melt and quench on a learned NEP in LAMMPS, and an anneal on PET-MAD-S 1.6, of which only 4 hot melts are used here, 6 runs (97 to 104 atoms): 991 to 1,541 s each on 4 vCPUs (AMD EPYC, Intel Xeon).", "r²SCAN+rVV10 dynamics in the DFT code, for one of a quench's four stages, 16 runs (97 to 104 atoms): 153 to 266 s each on one H100.", "r²SCAN+rVV10 relaxation, 4 runs (97 to 104 atoms): 111 to 441 s each on 8 vCPUs (AMD EPYC, Intel Xeon).", "r²SCAN optical spectrum and HSE06 levels in the DFT code, 4 runs (97 to 104 atoms): 138 to 301 s each on 16 vCPUs (AMD EPYC, Intel Xeon).", "r²SCAN+rVV10 elastic constants in the DFT code, with the ions' moves proposed by the learned potential PET-MAD-S 1.6, 4 runs (97 to 104 atoms): 293 to 545 s each on 16 vCPUs (AMD EPYC, Intel Xeon).", "r²SCAN response to a field in the DFT code, 3 runs (97 to 104 atoms): 25 to 47 s each on one H100.", "r²SCAN+rVV10 force constants in the DFT code, along moves proposed by the learned potential PET-MAD-S 1.6, 3 runs (97 to 104 atoms): 128 to 196 s each on 16 vCPUs (AMD EPYC)."]}